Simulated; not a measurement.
{"formula": "Fe5GaAl4", "space_group": "P4/mmm", "property": "magnetic ground state among collinear orders", "method": {"name": "r²SCAN", "program": "dft", "known_error": "On metals of V to Ni other than oxides and halides in our tests, it told rightly whether a magnet has a net moment or is an antiferromagnet in 82 of 96, made strong magnets' net moments 14% too large on average, and gave moments to 13 of 22 that have no magnetic order. Its competing phases and elements may have used one too. Put on one zero, their energies agreed within 0.13 meV per atom in nine of ten, but about one magnetic run in fifty ended in another state."}, "notes": ["The moments are spins alone, and a site's is that within a sphere whose radius is about 0.4 of its atom's shortest bond.", "A label such as Fe1 counts that element's sites, in the structure's order.", "r²SCAN puts the magnetic metals Cr, Fe and Co too low in energy beside many of their compounds, so one that has been made can seem unstable, most of all where that element is among its competing phases.", "r²SCAN can give a metal moments that are too large, or that the real one lacks, and can choose the wrong order."], "caution": "Some of these results are doubtful; see the notes after them.", "structure": {"cell": {"a": 2.62, "c": 18.638}, "sites": [["Fe", "1a", 0, 0, 0], ["Fe", "2g", 0, 0, 0.1997], ["Fe", "2g", 0, 0, 0.3995], ["Ga", "1d", 0.5, 0.5, 0.5], ["Al", "2h", 0.5, 0.5, 0.0997], ["Al", "2h", 0.5, 0.5, 0.2995]], "relaxed_in": "r²SCAN", "starting_structure": "a calculated one from the Alexandria database"}, "values": {"magnetic_order": "antiferromagnetic", "kind_of_order_is_decided_in_this_method": true, "net_moment_μB_per_formula_unit": 0.0, "site_moments_μB": {"Fe1": [2.46, -2.46], "Fe2": [2.47, -2.47], "Fe3": [2.53, -2.53]}, "list_of_orders": [{"order": "the ground state's order (spins opposed in none of the Fe1–Fe1 pairs at 2.62 Å, none of the Fe3–Fe3 pairs at 3.71 Å, all of the Fe1–Fe2 pairs at 3.72 Å, all of the Fe2–Fe3 pairs at 3.73 Å and all of the Fe3–Fe3 pairs at 3.74 Å)", "energy_meV_per_magnetic_atom": -126}, {"order": "spins opposed in none of the Fe1–Fe1 pairs at 2.62 Å, none of the Fe3–Fe3 pairs at 3.71 Å, all of the Fe1–Fe2 pairs at 3.72 Å, all of the Fe2–Fe3 pairs at 3.73 Å and none of the Fe3–Fe3 pairs at 3.74 Å", "energy_meV_per_magnetic_atom": -99}, {"order": "spins opposed in none of the Fe1–Fe1 pairs at 2.62 Å, none of the Fe3–Fe3 pairs at 3.71 Å, none of the Fe1–Fe2 pairs at 3.72 Å, half of the Fe2–Fe3 pairs at 3.73 Å and all of the Fe3–Fe3 pairs at 3.74 Å", "energy_meV_per_magnetic_atom": -49}, {"order": "parallel spins", "energy_meV_per_magnetic_atom": 0}, {"order": "spins opposed in all of the Fe1–Fe1 pairs at 2.62 Å, none of the Fe3–Fe3 pairs at 3.71 Å, all of the Fe1–Fe2 pairs at 3.72 Å, none of the Fe2–Fe3 pairs at 3.73 Å and none of the Fe3–Fe3 pairs at 3.74 Å", "energy_meV_per_magnetic_atom": 194}]}, "ground_state": {"method": "r²SCAN", "program": "dft", "energy_above_hull_meV_per_atom": 2}, "notes_on_the_results": {"notes": ["By their coarse meshes of k-points, the list's energies can be several meV off.", "The crystal's relaxation moved far from the starting structure.", "Spins are parallel out to 3.71 Å, and opposed in all of the Fe1–Fe2 pairs at 3.72 Å and in all of the Fe2–Fe3 pairs at 3.73 Å. The spins form alternating (001) layers, 3.7 Å apart.", "This is the lowest state found from 50 collinear starts. The list's distances and energies, per Fe, are from rougher runs with fewer k-points, on one structure close to the final one. With the two compared states relaxed and with the full k-points, this state lies 119 meV per Fe below parallel spins. The list leaves out further states, from −47 up."]}}